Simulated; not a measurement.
{"reaction": "TeMe(OSiMe3) → TeMe + OSiMe3", "what": "Loss of OSiMe3 from methyl(trimethylsiloxo)tellurium as a radical, in the gas", "ligands": {"Me": "methyl", "OSiMe3": "trimethylsiloxo"}, "about": "Each species is calculated as one uncharged molecule in vacuum, in its lowest form found, whatever its form in a real solid, liquid or vapour. Molecules are chosen to fill series, and some have never been made.", "series": ["Loss of OSiMe3 from MMe(OSiMe3) as a radical, in the gas", "Loss of X from TeMeX as a radical, in the gas", "Loss of OSiMe3 from Te(OSiMe3)Z as a radical, in the gas"], "method": {"program": "The DFT code, in Gaussian basis sets, with all electrons and scalar relativity (X2C).", "structures": "Shapes, conformers and spins were searched with the learned potential OrbMol-v2. The lowest few of each spin were then relaxed in PBE0-D3(BJ), which also gave the harmonic vibrations. That used x2c-TZVPPall on C and H, and the energies' basis on other atoms.", "energies": "Single points on those structures, each with a search for lower electronic states, in x2c-TZVPPall (quadruple zeta from K on) with added diffuse functions, and with no counterpoise correction. Open shells are unrestricted, and so is a singlet where that lowers it. Each species has the spin that is lowest in ωB97M-V, which is the main method. ωB97M(2) is a double hybrid.", "CCSD(T)": "On restricted Hartree–Fock orbitals, in x2c-TZVPPall, plus MP2's change on going to x2c-QZVPPall with added diffuse functions. Hf to Hg instead have cc-pwCVTZ-PP and cc-pwCVQZ-PP, with core potentials. The valence is correlated, with any shells just under it, and the rest is frozen. It isn't extrapolated to a complete basis.", "thermal_terms": "An ideal gas at 1 bar, of rigid rotors with PBE0-D3(BJ)'s unscaled harmonic vibrations. The entropy of modes under about 100 cm⁻¹ is damped by Grimme's formula. Only one conformer counts, so entropies and free energies of floppy molecules are rough. All the methods share these terms, and the spin–orbit shift.", "charges_and_bond_orders": "Intrinsic charges and spin populations come from the DFT code's own form of intrinsic atomic orbitals, and bond orders are Wiberg–Mayer indices in similar orbitals.", "spin_orbit_coupling": "Its shift is that of self-consistent two-component PBE0, in a triple-zeta basis with spin–orbit core potentials on heavy atoms. A light degenerate radical has its first-order lowering instead, and a free F, Cl or Br atom has its hydride's shift plus that lowering (an atom's from the DFT code's built-in PBE atom)."}, "check_against_measurements": "This reaction counts as unchecked, as the check had too few cases like it. On 36 measured main-group bond enthalpies (nearly all to H, halogens or alkyls, and none of them to Ga or In), ωB97M-V is off by a mean of 10 kJ/mol (3.1%), and passes the marks that were set beforehand.", "check_of_the_search": "Of 139 random reactions that were searched again, with 2.5 times the effort and other random starts, 0 of 263 species and 2 of 32 saddles came out over 4 kJ/mol lower. The largest fall in a barrier was 41 kJ/mol (13%). The reaction enthalpies moved by a mean of 0.1 kJ/mol (0.04%). That leaves out 1 whose repeat hadn't ended.", "doubts": ["TeMe has a degenerate ground state, whose spin–orbit lowering (about 22 kJ/mol to first order) is treated only roughly, and may be missed in part or wholly. Every method shares that error."], "products_less_reactants": {"enthalpy_at_298_K_kJ_per_mol": {"ωB97M-V": 267.1, "PBE0-D3(BJ)": 260.3, "r²SCAN-D4": 252.5, "ωB97M(2)": 279.1, "CCSD(T)": 277.3}, "agreement": "The 5 values agree on its sign. They span 27 kJ/mol, or 10% of ωB97M-V's.", "its_parts_kJ_per_mol": {"ωB97M-V electronic energy": 299.9, "spin–orbit shift": -23.0, "PBE0-D3(BJ) zero-point energy": -11.4, "heating to 298 K": 1.6}, "PBE0-D3(BJ)_entropy_at_298_K_J_per_mol_K": 166, "ωB97M-V_Gibbs_energy_at_1_bar_kJ_per_mol": {"298 K": 218, "500 K": 182, "700 K": 147}, "D3(BJ)_dispersion's_part_of_PBE0's_value_kJ_per_mol": 14.9}, "the_broken_bond_in_PBE0-D3(BJ)": {"ligand": "OSiMe3", "distances_Å": {"Te–O": 1.957}, "bond_order": 0.79, "relaxed_force_constant_N_per_m": 322, "ligand's_intrinsic_charge_e": -0.45, "ligand's_Bader_charge_e": -0.58, "electronic_energy_to_part_the_unrelaxed_fragments_kJ_per_mol": 294, "their_relaxation_afterwards_kJ_per_mol": {"the rest": 0, "the ligand": -2}}, "ceilings_on_the_rate": {"method": "A rough ceiling, as no path was searched: the equilibrium constant, times the rate at which the two products would rejoin if every collision of hard spheres 5 Å across did so, and at most kT/h. A barrier to rejoining, a change of spin or the need to line up makes the real rate lower, perhaps by powers of ten. It's the forward rate alone, in the high-pressure limit, so a small molecule at a reactor's pressure can be far slower, and a surface far faster. The rates aren't checked against measurements, and an error of 10 kJ/mol changes one 8-fold at 300 °C. The methods share their entropies, whose error can be tenfold too, and isn't in the spread.", "200 °C": {"log10_of_the_rate_per_s": {"ωB97M-V": -10.9, "PBE0-D3(BJ)": -10.2, "r²SCAN-D4": -9.3, "ωB97M(2)": -12.2, "CCSD(T)": -12.0}, "spread_across_methods_in_powers_of_ten": 2.9, "in_ωB97M-V": {"set_by": "the products' parting", "ΔH_kJ_per_mol": 266, "log10_of_the_prefactor_of_exp(−ΔH/RT)_per_s": 18.4}}, "300 °C": {"log10_of_the_rate_per_s": {"ωB97M-V": -5.7, "PBE0-D3(BJ)": -5.1, "r²SCAN-D4": -4.4, "ωB97M(2)": -6.8, "CCSD(T)": -6.7}, "spread_across_methods_in_powers_of_ten": 2.4, "in_ωB97M-V": {"set_by": "the products' parting", "ΔH_kJ_per_mol": 265, "log10_of_the_prefactor_of_exp(−ΔH/RT)_per_s": 18.4}}, "400 °C": {"log10_of_the_rate_per_s": {"ωB97M-V": -2.1, "PBE0-D3(BJ)": -1.6, "r²SCAN-D4": -1.0, "ωB97M(2)": -3.0, "CCSD(T)": -2.9}, "spread_across_methods_in_powers_of_ten": 2.1, "in_ωB97M-V": {"set_by": "the products' parting", "ΔH_kJ_per_mol": 263, "log10_of_the_prefactor_of_exp(−ΔH/RT)_per_s": 18.3}}}, "species": [{"species": "TeMe(OSiMe3)", "name": "methyl(trimethylsiloxo)tellurium", "formula": "C4H12OSiTe", "spin": "singlet", "starts_relaxed": {"by the learned potential": 32, "by DFT, until clearly higher": 2}, "in_PBE0-D3(BJ)": {"bonds_to_the_centre": [{"ligand": "Me", "count": 1, "distances_Å": {"Te–C": 2.125}, "bond_order": 0.98, "relaxed_force_constant_N_per_m": 223, "ligand's_intrinsic_charge_e": -0.15}, {"ligand": "OSiMe3", "count": 1, "distances_Å": {"Te–O": 1.957}, "bond_order": 0.79, "relaxed_force_constant_N_per_m": 322, "ligand's_intrinsic_charge_e": -0.45}], "angles_degrees": {"C–Te–O": [95]}, "centre's_charge_e": {"intrinsic": 0.59, "Bader": 0.79}, "dipole_moment_D": 1.38, "highest_filled_level_eV": -5.78, "orbital_gap_eV": 4.45, "zero_point_energy_kJ_per_mol": 397.9, "entropy_at_298_K_J_per_mol_K": 464, "strongest_harmonic_infrared_bands_[cm⁻¹,km/mol]": [[821, 27], [859, 191], [913, 494], [1270, 105], [3128, 48]], "atoms_Å": "Te 0.000 0.000 0.000; C -0.528 -1.105 1.736; H 0.068 -0.749 2.573; H -0.371 -2.167 1.565; H -1.584 -0.913 1.931; C 4.407 -1.653 -0.186; Si 2.623 -1.675 -0.724; C 2.474 -1.396 -2.564; C 1.813 -3.297 -0.265; O 1.908 -0.421 0.104; H 4.491 -1.800 0.892; H 4.876 -0.698 -0.434; H 4.971 -2.447 -0.682; H 2.977 -2.191 -3.120; H 2.925 -0.445 -2.852; H 1.426 -1.384 -2.874; H 1.886 -3.486 0.808; H 2.295 -4.128 -0.785; H 0.756 -3.299 -0.545"}}, {"species": "TeMe", "name": "methyltellurium", "formula": "CH3Te", "spin": "doublet", "⟨S²⟩_in_ωB97M-V": 0.753, "starts_relaxed": {"by the learned potential": 16, "by DFT, until clearly higher": 3}, "in_PBE0-D3(BJ)": {"bonds_to_the_centre": [{"ligand": "Me", "count": 1, "distances_Å": {"Te–C": 2.135}, "bond_order": 1.03, "relaxed_force_constant_N_per_m": 219, "ligand's_intrinsic_charge_e": -0.12}], "centre's_charge_e": {"intrinsic": 0.12, "Bader": 0.19}, "centre's_intrinsic_spin_population": 1.0, "dipole_moment_D": 1.29, "highest_filled_level_eV": -5.91, "orbital_gap_eV": 2.19, "zero_point_energy_kJ_per_mol": 91.1, "entropy_at_298_K_J_per_mol_K": 263, "strongest_harmonic_infrared_bands_[cm⁻¹,km/mol]": [[441, 16], [544, 4], [1250, 7], [1456, 10], [3070, 5]], "atoms_Å": "Te 0.000 0.000 0.000; C -0.967 1.304 1.387; H -1.546 2.053 0.854; H -0.231 1.764 2.041; H -1.639 0.683 1.980"}}, {"species": "OSiMe3", "name": "trimethylsiloxyl radical", "formula": "C3H9OSi", "smiles": "C[Si](C)(C)[O]", "spin": "doublet", "⟨S²⟩_in_ωB97M-V": 0.754}], "run_times": ["search over shapes, conformers and spins, with the learned potential OrbMol-v2, 3 runs (5 to 19 atoms): 19 to 80 s each on 4 vCPUs (AMD EPYC).", "PBE0-D3(BJ) relaxations and vibrations, in the DFT code (19 atoms): 249 s on 8 vCPUs (AMD EPYC).", "single points in four functionals, with PBE0's charges and bond orders, in the DFT code (19 atoms): 245 s on 8 vCPUs (AMD EPYC).", "PBE0-D3(BJ) relaxations and vibrations, in the DFT code, 2 runs (5 to 14 atoms): 65 to 118 s each on 4 vCPUs (AMD EPYC).", "single points in four functionals, with PBE0's charges and bond orders, in the DFT code, 2 runs (5 to 14 atoms): 47 to 90 s each on 4 vCPUs (AMD EPYC).", "PBE0 single points without and with spin–orbit coupling, in the DFT code (19 atoms): 21 s on 8 vCPUs (AMD EPYC).", "CCSD(T) in a triple-zeta basis, and MP2 in a quadruple-zeta one, in the DFT code, 2 runs (14 to 19 atoms): 172 to 394 s each on 16 vCPUs (AMD EPYC).", "PBE0 single points without and with spin–orbit coupling, in the DFT code, 2 runs (5 to 14 atoms): 15 to 49 s each on 4 vCPUs (AMD EPYC).", "CCSD(T) in a triple-zeta basis, and MP2 in a quadruple-zeta one, in the DFT code (5 atoms): 40 s on 8 vCPUs (AMD EPYC).", "PBE0-D3(BJ) single points of the two unrelaxed fragments, in the DFT code (14 atoms): 18 s on 4 vCPUs (AMD EPYC)."]}